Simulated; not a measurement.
{"step": "MoF* → Mo* + F*", "face": "Mo(110)", "about": "Part of a network of reactions for the thermal atomic layer deposition of Mo on itself. The slab was cut from the crystal at rev-vdW-DF2's lattice (a = 3.149 Å), and is 6.7 Å thick, with its lowest 50% of atoms held. In rev-vdW-DF2's tests of this slab with Cl, CO and an adatom, a finer k-mesh than the energies' moved an energy of adsorption by up to 0.03 eV (1.5%), a wider cell (where the site was the same) by 0.02 eV (0.8%), and more held layers by 0.02 eV (0.9%), where the percentages are of those energies' mean size. ", "method": "Plane-wave PAW DFT in our DFT code. rev-vdW-DF2 made the structures and vibrations, from starts that learned potentials proposed, and r²SCAN+rVV10, optB88-vdW and RPBE are single points on those structures. optB88-vdW is close kin to rev-vdW-DF2, so their agreement shows little, and RPBE has no dispersion, so it binds large fragments too weakly. A star marks what is adsorbed. Each fragment is alone in its cell on a clean face, where a film that grows is crowded and rough. Energies are electronic, with no zero-point energy unless they say so. The slab is Mo64, with its lowest 32 atoms held, in a cell of 1.12 nm² by 22.5 Å, with a dipole correction. Its k-mesh is 2×2 shifted for structures and 3×3 for energies, which are extrapolated from a Gaussian smearing of 0.2 eV. Each energy had a search for lower electronic states. rev-vdW-DF2's also tested for a magnet, and the other methods have spin only where it found one. Wavenumbers are with the slab held still, so by the reduced mass the stretch of a bond to one of its atoms is too low, by up to about half where that atom is much the lighter. Reactants and products are each at their lowest found, and apart, from runs that aren't among those timed here. Atoms count as bonded within 1.22 times the sum of their covalent radii plus 0.1 Å, and hollows of different stacking aren't told apart.", "search": "The learned potential PET-MAD began 18 scans and 40 guesses with the bonds half made, and refined the lowest, which it also tried at 24 other places. Another learned potential climbed from 32 copies of the lowest tops. DFT tried 4 of the lowest paths, and a lower one may exist. Moves between sites and conformers are taken to be faster than the step. One calculator jumped between all these structures, which is the likely cause of any warning on its trajectory's energy.", "known_errors": ["Against 15 barriers of small molecules on Ru, Rh, Ir and NiAl, derived from measurements (three are those of functionals that match molecular beams, one of them RPBE), the mean absolute error was 0.41 eV (46% of the mean size) in rev-vdW-DF2, 0.50 (55%) in r²SCAN+rVV10, 0.35 (39%) in optB88-vdW and 0.16 (18%) in RPBE. On average rev-vdW-DF2 put the 7 from the gas 0.56 eV (77%) too low, the 5 splittings on the surface 0.29 eV (31%) too low and the 3 recombinations 0.28 eV (22%) too high. In rev-vdW-DF2, 29 differences between them of over 0.2 eV (0.87 on average) were 58% off, and 86% had the right sign. So rev-vdW-DF2 missed our pass mark (0.2 eV and 25%, with differences under 50% off and 85% right in sign). RPBE met it. Trends between faces are barely tested. No measured case had a halogen, a precursor or a large ligand, or was on Mo or a silicide.", "In all 26 whole reactions that were checked against tabulated enthalpies (of metal halides, carbonyls and RuO₄), all four methods put the way from the gaseous precursor to the film too far uphill, by a mean 1.6 to 1.9 eV a molecule (47% to 57% of the mean size). Their spread doesn't show this error, and how it's shared among the steps is unknown.", "A random 162 steps were searched again on PET-MAD alone, about three times as hard and from another seed. In rev-vdW-DF2 its top was over 0.1 eV lower (about 14% of a typical barrier) in 24, and that much higher in 11. Only 10 of the lower ones were converged saddles that lead to the products, and those were at most 0.5 eV lower.", "As a test of the program alone, VASP made r²SCAN+rVV10 single points on the same structures for 1099 steps of smaller fragments without spin. Its barriers differed from our DFT code's by a mean 0.004 eV (0.6% of their mean size), and by at most 0.03."], "outcome": "The top is a saddle that was converged on DFT's forces, with a negative curvature along its mode. DFT relaxations from its two sides gave the structures before and after it. Those could stop at 0.05 eV/Å, so either may be a shelf and no true minimum.", "top_above_the_reactants_eV": {"rev-vdW-DF2": 0.58, "r²SCAN+rVV10": 0.62, "optB88-vdW": 0.55, "RPBE": 0.72, "range": "0.17 eV, 28% of their mean size (0.07 eV without RPBE)"}, "reaction_energy_eV": {"rev-vdW-DF2": 0.16, "r²SCAN+rVV10": 0.12, "optB88-vdW": 0.13, "RPBE": 0.41, "range": "0.29 eV, 141% of their mean size (0.04 eV without RPBE)", "signs": "agree"}, "rates": {"about": "By transition-state theory, at kT/h over the highest in free energy of the top and the two sides, with no tunnelling, diffusion or count of equivalent paths. Where two fragments meet, a constant is per site, and is to be multiplied by both coverages. The adsorbate's atoms vibrate harmonically on a rigid slab, with imaginary modes and those under 50 cm⁻¹ raised to that, which understates the entropy of what is loosely bound.", "°C": [200, 300, 400], "forward": {"rev-vdW-DF2_zero_point_change_to_the_top_eV": -0.02, "rev-vdW-DF2_prefactor_over_the_top_at_300_°C_per_s": "3.2e+12", "log10_rate_constant_per_s": {"rev-vdW-DF2": [6.5, 7.6, 8.3], "r²SCAN+rVV10": [6.1, 7.2, 8.0], "optB88-vdW": [6.8, 7.8, 8.5], "RPBE": [5.0, 6.3, 7.3], "range": [1.8, 1.5, 1.2], "range_without_RPBE": [0.7, 0.6, 0.5]}}, "backward": {"rev-vdW-DF2_zero_point_change_to_the_top_eV": -0.01, "rev-vdW-DF2_prefactor_over_the_top_at_300_°C_per_s": "8.1e+12", "log10_rate_constant_per_s": {"rev-vdW-DF2": [8.6, 9.4, 9.9], "r²SCAN+rVV10": [7.7, 8.7, 9.3], "optB88-vdW": [8.5, 9.3, 9.9], "RPBE": [9.7, 10.3, 10.7], "range": [2.0, 1.6, 1.4], "range_without_RPBE": [0.9, 0.7, 0.6]}}}, "in_rev-vdW-DF2": {"apart": {"MoF*": "Mo to 4 Mo", "Mo*": "Mo to 4 Mo", "F*": "F to 3 Mo"}, "along_the_path": {"before": {"eV_against_the_top_on_the_structures_mesh": -0.3, "parting_Mo1–F2_Å": 2.06, "bonded": "Mo to 4 Mo; F to 1 Mo"}, "top": {"eV_against_the_top_on_the_structures_mesh": 0.0, "parting_Mo1–F2_Å": 2.8, "bonded": "Mo to 4 Mo; F to 1 Mo"}, "after": {"eV_against_the_top_on_the_structures_mesh": -0.39, "parting_Mo1–F2_Å": 3.95, "bonded": "Mo to 4 Mo; F to 3 Mo"}}, "at_the_top": {"bonds_to_the_slab_Å": {"Mo1–Mo(s)": [2.39, 2.39, 2.65, 2.9], "F2–Mo(s)": [2.02]}, "bader_charge_e": -0.66, "bader_charges_e": {"Mo1": 0.05, "F2": -0.71}, "work_function_eV": {"clean": 4.84, "with_it": 4.65}, "d_band_centre_of_the_bonded_atoms_when_clean_eV": -0.21, "largest_move_of_a_slab_atom_Å": 0.19, "wavenumbers_cm-1": "132i 54 69 134 237 433", "structure_Å": "Mo1 0.00 0.00 1.81; F2 -2.28 1.59 2.09; Mo(s) -0.83 -1.36 0.02; Mo(s) -1.72 1.22 0.19; Mo(s) 1.91 -1.35 0.09; Mo(s) 1.00 1.23 0.03"}}, "run_times": ["a search for a fragment's poses with the learned potential PET-MAD (66 atoms): 68 s on 16 vCPUs (AMD EPYC).", "a search for a step's saddles with the learned potential PET-MAD (66 atoms): 312 s on 16 vCPUs (AMD EPYC).", "rev-vdW-DF2 search for a saddle and its ends in our DFT code, with the learned potential PET-MAD choosing the steps, 2 runs (66 atoms): 380 to 683 s each on 16 vCPUs (AMD EPYC).", "rev-vdW-DF2 relaxation of a slab in our DFT code (64 atoms): 29 s on 16 vCPUs (AMD EPYC).", "rev-vdW-DF2 single point on a slab in our DFT code, with a search for lower electronic states, 3 runs (64 to 66 atoms): 19 to 242 s each on 16 vCPUs (AMD EPYC).", "r²SCAN+rVV10 single point on a slab in our DFT code, with a search for lower electronic states, 2 runs (64 to 66 atoms): 97 to 123 s each on 16 vCPUs (AMD EPYC).", "optB88-vdW single point on a slab in our DFT code, with a search for lower electronic states, 2 runs (64 to 66 atoms): 35 to 37 s each on 16 vCPUs (AMD EPYC).", "RPBE single point on a slab in our DFT code, with a search for lower electronic states, 2 runs (64 to 66 atoms): 30 to 32 s each on 16 vCPUs (AMD EPYC).", "searches for saddles and their ends with a learned potential, and not DFT (66 atoms): 14 s on one shared H100.", "rev-vdW-DF2 force constants of an adsorbate by finite differences in our DFT code (66 atoms): 133 s on 16 vCPUs (AMD EPYC)."]}